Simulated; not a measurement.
{"formula": "Pd3Ag2Se2", "space_group": "C2/m", "property": "orbital make-up of the electronic states", "method": {"name": "r²SCAN, with Löwdin's projections of the states", "program": "our DFT code", "known_error": "In our tests on 61 crystals, our DFT code and VASP agreed within 0.05 eV on a centre and 1 point on a share nine times in ten, but another choice of orbitals often changes a share by 10 to 60% of itself, and typically moves a centre by 0.1 eV, or by 0.3 for an early metal's d and 0.7 for a metal's p."}, "notes": ["Our DFT code projects the states on free atoms' orbitals, made orthogonal by Löwdin's method, and our own script averages over energy, so counts and shares are approximate.", "A shell's centre is the mean energy of the middle 80% of its filled states, over all its element's atoms, and its marks are the means around their 10% and 90% points. Its count includes its share of the bonds, so a formally empty shell has one too.", "Energies are from the Fermi level, and states are counted down to −12 eV, or −17 for Se 4p. A shell may have gaps between its marks, so its centre is a mean and needn't be a level. Weight in a distant band can pull a mark far out, and the centre too.", "Densities of states are of both spins, and are converged to about 5%, except beside narrow peaks and in dips. Those at the Fermi level are averaged over about 0.1 eV, so beside a steep edge they take in its tail.", "The rest of the states lies in shells that aren't named, such as most elements' outer s, or in no orbital, as between the atoms. Most metals' empty p shells aren't projected on, so their neighbours' counts and shares take in part of that weight.", "These states are calculated without spin–orbit coupling, which would split Se 4p."], "structure": {"cell": {"a": 11, "b": 3.617, "c": 6.812, "beta": 113.91}, "sites": [["Pd", "2a", 0, 0, 0], ["Pd", "4i", 0.1354, 0, 0.4532], ["Ag", "4i", 0.4143, 0, 0.2739], ["Se", "4i", 0.3292, 0, 0.8121]], "relaxed_in": "r²SCAN", "starting_structure": "a calculated one from the Alexandria database"}, "values": {"filled_shells": {"Pd 4d": {"electrons_per_atom": 9.3, "centre_eV": -2.71, "lower_mark_eV": -5.1, "upper_mark_eV": -1.1}, "Ag 4d": {"electrons_per_atom": 9.9, "centre_eV": -4.17, "lower_mark_eV": -5.3, "upper_mark_eV": -2.5}, "Se 4p": {"electrons_per_atom": 4.4, "centre_eV": -4.33, "lower_mark_eV": -6.5, "upper_mark_eV": -0.7}}, "states_at_the_fermi_level_per_eV_per_atom": 0.38, "mean_states_per_eV_per_atom_in_ranges_from_the_fermi_level": {"−1.5 to 0 eV": 0.7, "−0.3 to 0 eV": 0.45, "0 to 0.3 eV": 0.34, "0 to 1.5 eV": 0.34}, "shares_at_the_fermi_level_percent": {"Pd 4d": 42, "Se 4p": 38, "Ag 4d": 4, "the rest": 16}, "states_at_the_fermi_level_per_eV_per_atom_of_its_element": {"Pd 4d": 0.38, "Ag 4d": 0.054, "Se 4p": 0.51}}, "ground_state": {"method": "r²SCAN", "program": "our DFT code", "energy_above_hull_meV_per_atom": 101, "magnetic_order": "none"}, "notes_on_the_results": {"notes": ["Within 1.5 eV of the Fermi level the density of states, per eV and atom and averaged over about 0.1 eV, is highest (1.24) at the lower end of that range. Within 1.5 eV of the Fermi level it is lowest (0.22) at the upper end of that range."]}, "run_times": {"this_property": ["Our DFT code, r²SCAN single point with density of states (7 atoms, 600 k-points, 3,971-point k-mesh for the density of states): 65 s on 16 vCPUs (Intel Xeon)."]}}